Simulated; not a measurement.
{"formula": "RuOF2", "space_group": "Pca2_1", "property": "magnetic ordering temperature, exchange couplings and magnons", "method": {"name": "r²SCAN+rVV10 fit to collinear orders' energies, with a classical Monte Carlo", "program": "The DFT code and UppASD 6.0.2", "known_error": "On insulators in our tests, it came within a quarter of the measured ordering temperature for 8 of 17, and was mostly too high."}, "notes": ["These values belong to the calculated collinear order, which may well not be the real one, and another order would have others.", "The couplings are from the energies of collinear orders, with the relaxed crystal held. 15 runs were made, in cells of up to 32 atoms. The k-meshes have 48 to 100 points.", "The Curie–Weiss temperature is much rougher than an ordering temperature, and can have the wrong sign where couplings compete.", "A coupling's neighbours are the number of such pairs that an atom of its first site has, on average.", "With the same couplings, quantum spins S would have mean-field and Curie–Weiss temperatures (S + 1)/S times as large as these classical ones.", "The remaining notes are on the crystal's structure and ground state.", "Without a U, the gap in r²SCAN+rVV10 of a compound with moments on an open d shell can be several times too narrow.", "r²SCAN+rVV10 can choose the wrong magnetic order, or give one to a crystal that really has none."], "caution": "Some of these results are doubtful; see the notes after them.", "structure": {"cell": {"a": 4.938, "b": 7.388, "c": 4.926}, "sites": [["Ru", "4a", 0.0093, 0.1585, 0], ["O", "4a", 0.1549, 0.0672, 0.3519], ["F", "4a", 0.1409, 0.3797, 0.1014], ["F", "4a", 0.157, 0.7457, 0.1562]], "relaxed_in": "r²SCAN+rVV10", "starting_structure": "a calculated one from the Open Quantum Materials Database"}, "values": {"neel_temperature_K": 216, "mean_field_temperature_K": 595, "curie_weiss_temperature_K": -694, "model_keeps_the_order": true, "magnon_bandwidth_meV": 174, "fastest_magnon_speed_km_per_s": 65, "mean_spins_with_what_they_induce_μB": {"Ru": 2.0}, "chief_couplings": [{"pair": "Ru–Ru", "distance_Å": 3.4, "neighbours": 2, "spins": "opposed", "J_meV": -61.4}, {"pair": "Ru–Ru", "distance_Å": 3.4, "neighbours": 2, "spins": "parallel", "J_meV": -8.1}, {"pair": "Ru–Ru", "distance_Å": 3.42, "neighbours": 2, "spins": "opposed", "J_meV": -10.8}, {"pair": "Ru–Ru", "distance_Å": 3.55, "neighbours": 2, "spins": "opposed", "J_meV": -11.2}, {"pair": "Ru–Ru", "distance_Å": 4.94, "neighbours": 2, "spins": "parallel", "J_meV": 1.7}]}, "ground_state": {"method": "r²SCAN+rVV10", "program": "dft", "energy_above_hull_meV_per_atom": 51, "magnetic_order": "antiferromagnetic"}, "notes_on_the_results": {"notes": ["They are fitted to E = −Σ J e·e over pairs of unit vectors, so a positive J favours parallel spins. There are 7 couplings, out to 5.6 Å, which take in those of longer bonds. Of the couplings, 2 are too small to tell from none, and taken as none. The fit has no separate term for one bond within that reach, at 5.62 Å, so its coupling is either missing or taken in by others. The fit misses the energies by 0.11 meV per spin, where those energies span 170 meV per spin.", "All of one atom's couplings add up to: Ru +154 meV. In such a sum each counts as positive where it favours this order. In the model, parallel spins lie 167 meV per spin above this order, with the structure held.", "In the model this order is stable against every small turn, so no spiral, canting or other order lies lower.", "In one direction its order has next to no stiffness, since its layers or chains are hardly coupled or since couplings cancel, and a lone layer or chain of such spins never quite orders. So the Monte Carlo's figure is only an estimate: the temperature at which the order spreads across the finite sample that was simulated, or across one of its layers. Whether and where the real crystal orders would depend on its anisotropy and on quantum fluctuations, which are left out.", "The magnons are from linear spin-wave theory without anisotropy. The long waves' speed in the slowest direction couldn't be settled.", "The remaining notes are on the crystal's structure and ground state.", "Another structure of this formula, one from OQMD in space group Immm, lies 20 meV per atom below the crystal.", "The ground state leaves out spin–orbit coupling, which is strong on Ru, and can change or remove the moments, and with them the order and any gap."]}, "run_times": {"this_property": ["r²SCAN+rVV10 single point, 18 runs (spin-polarised): from 11 s (16 atoms, 100 k-points) to 45 s (32 atoms, 48 k-points) on 16 vCPUs, summing to 6.3 min.", "r²SCAN+rVV10 single point, 2 runs (16 atoms, 100 k-points, spin-polarised): 33 to 46 s each on 4 vCPUs (Intel Xeon).", "UppASD, classical Heisenberg Monte Carlo temperature scan with the model's ground state and spin waves (4 spins and 20 couplings per cell, supercells of some thousands of spins): 36 s on 16 vCPUs (AMD EPYC).", "Together these used 1.9 vCPU-hours."]}}